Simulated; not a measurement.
{"formula": "Ca2MgWO6", "space_group": "P2_1/c", "property": "spin–orbit splittings at the band edges", "method": {"name": "r²SCAN with spin–orbit coupling", "program": "dft", "known_error": "In our tests on 11 semiconductors with no atom heavier than tellurium, r²SCAN's split-off energies were typically 5% under the measured ones (in Carrier and Wei, arXiv:cond-mat/0403409), while its gaps are usually too narrow, and its spin splittings have had only one test against measurement (Sakano et al., arXiv:1205.3005)."}, "notes": ["The bands, and so the gap, were made self-consistent with spin–orbit coupling, with no atom moved.", "The crystal has an inversion, which with time reversal keeps every level twofold, so no band's spins are split.", "Coordinates of k are in the reciprocal axes of the conventional cell.", "The remaining notes are on the crystal's structure and ground state.", "In a wide-gap oxide of Ti, V, Nb, Ta, Mo or W, the gap in r²SCAN is typically 0 to 15% below the measured edge of absorption, by our tests."], "structure": {"cell": {"a": 5.402, "b": 5.555, "c": 9.397, "beta": 124.95}, "sites": [["Ca", "4e", 0.2364, 0.0508, 0.7479], ["Mg", "2a", 0, 0, 0], ["W", "2d", 0.5, 0, 0.5], ["O", "4e", 0.1701, 0.1953, 0.4564], ["O", "4e", 0.2591, 0.7162, 0.451], ["O", "4e", 0.3481, 0.0276, 0.2595]], "relaxed_in": "r²SCAN", "starting_structure": "a measured one from the Crystallography Open Database"}, "values": {"r²SCAN_gap_without_the_coupling_eV": 3.83, "r²SCAN_gap_with_the_coupling_eV": 3.75, "valence_top_at": "near k = (0.39, 0, −0.56)", "conduction_bottom_at": "Γ", "valence_spin_splitting_meV": 0, "valence_spin_splitting_coefficient_α_eV_Å": 0, "conduction_spin_splitting_meV": 0, "conduction_spin_splitting_coefficient_α_eV_Å": 0}, "ground_state": {"method": "r²SCAN", "program": "dft", "energy_above_hull_meV_per_atom": 0, "magnetic_order": "none"}, "notes_on_the_results": {"notes": ["Without the coupling, neither edge is a threefold level that lies clear of the other bands, so no split-off energy is given."]}, "run_times": {"this_property": ["r²SCAN+SOC single point with band energies (20 atoms, 36 k-points, with a search for the band edges): 3.3 min on 16 vCPUs (AMD EPYC)."]}}